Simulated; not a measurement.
{"material": "amorphous Fe₆₇Zr₁₅Si₁₂Cu₆", "nominal_atomic_percent": {"Cu": 6.0, "Fe": 67.0, "Si": 12.0, "Zr": 15.0}, "how_its_cells_were_made": "The learned potential PET-OMat-S 1.0 cooled 4 melts of about 100 atoms (starting temperature 1700 to 2000 K) at 19 to 22 K/ps, with its pressure corrected to DFT's, to 45% of their starting temperature, and then to 300 K in a few ps. VASP, in r²SCAN at one k-point, with collinear spin from a ferromagnetic start, then relaxed each glass's atoms and volume at 0 K. So fast a quench leaves more disorder than a real glass has, and the composition may really crystallise or unmix.", "cell": "Number 3 of 4. One cell's values scatter about the glass's.", "atoms_in_the_cell": {"Cu": 6, "Fe": 67, "Si": 12, "Zr": 15}, "structure": {"method": "A learned potential's quench, relaxed in r²SCAN by VASP.", "cubic_cell_side_angstrom": 11.077, "positions_angstrom": {"Cu": [[5.51, 7.88, 3.77], [3.52, 2.8, 5.18], [9.53, 1.95, 1.41], [4.85, 2.89, 3.06], [10.53, 7.11, 2.19], [4.3, 0.07, 7.68]], "Fe": [[6.44, 1.86, 8.11], [5.12, 8.73, 7.72], [3.72, 9.3, 3.14], [1.21, 1.27, 0.98], [8.35, 6.11, 1.27], [10.99, 8.4, 10.84], [5.43, 1.53, 5.76], [6.74, 8.55, 5.85], [5.59, 4.12, 6.5], [6.37, 6.58, 7.52], [0.03, 6.96, 8.7], [4.19, 7.35, 5.84], [7.01, 1.59, 3.31], [3.99, 9.42, 0.63], [2.47, 1.88, 3.07], [0.08, 1.11, 3.16], [3.93, 5.55, 10.53], [4.77, 5.15, 4.35], [3.11, 7.26, 8.3], [6.6, 8.27, 0.98], [2.0, 8.73, 4.66], [3.46, 9.51, 9.34], [0.22, 3.42, 11.08], [1.7, 8.31, 1.88], [10.67, 1.08, 5.43], [4.57, 0.59, 3.72], [4.22, 7.3, 1.45], [8.99, 10.17, 6.11], [5.78, 1.03, 1.27], [1.67, 10.15, 11.02], [3.08, 6.77, 3.66], [6.55, 6.01, 2.81], [8.95, 2.65, 8.63], [8.08, 4.59, 6.78], [9.96, 9.37, 8.48], [6.78, 6.21, 5.21], [7.77, 1.61, 10.56], [2.8, 9.29, 6.93], [7.52, 8.94, 8.15], [8.35, 0.25, 8.48], [9.69, 4.98, 8.62], [1.77, 10.55, 2.71], [9.35, 2.79, 3.73], [0.31, 9.69, 6.59], [10.55, 10.09, 1.75], [0.79, 5.7, 3.85], [10.86, 7.74, 4.67], [6.55, 10.72, 6.98], [8.96, 0.24, 3.62], [1.25, 7.4, 6.61], [1.75, 0.1, 8.3], [2.36, 7.59, 10.58], [10.24, 3.34, 6.7], [4.65, 9.87, 5.4], [9.95, 4.52, 1.78], [5.91, 10.04, 2.43], [10.51, 5.87, 10.81], [5.1, 7.6, 9.95], [8.02, 10.86, 1.36], [3.5, 0.63, 10.29], [0.71, 3.29, 2.36], [0.77, 3.12, 4.71], [4.43, 5.04, 1.93], [10.59, 0.95, 7.73], [8.51, 9.73, 10.32], [10.97, 5.47, 6.39], [6.89, 3.81, 4.43]], "Si": [[8.99, 3.91, 10.73], [5.45, 2.09, 10.29], [1.51, 2.0, 9.68], [8.98, 8.41, 1.02], [3.55, 0.42, 1.56], [1.24, 8.92, 8.79], [6.08, 6.01, 0.44], [4.31, 5.29, 8.19], [10.91, 10.05, 4.25], [1.32, 2.51, 7.02], [2.7, 4.25, 3.4], [6.83, 10.71, 4.64]], "Zr": [[1.65, 5.66, 1.23], [7.04, 3.59, 1.53], [10.37, 0.46, 10.33], [9.14, 5.42, 4.09], [8.23, 7.05, 9.81], [3.26, 3.06, 0.54], [6.6, 4.32, 9.34], [9.09, 7.33, 6.65], [2.25, 0.39, 5.4], [3.78, 2.62, 8.19], [6.03, 10.41, 10.0], [8.12, 1.79, 6.02], [8.32, 8.57, 3.58], [1.53, 4.79, 9.06], [2.53, 5.06, 6.11]]}}, "density": {"method": "The volume that VASP's r²SCAN gave after the learned potential's quench.", "known_error": "Against 31 measured amorphous metals it was 3% high on average, and its root-mean-square error in a change was 9%.", "g_per_cm3": 7.12}}